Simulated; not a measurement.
{"formula": "CsCdRuBr6", "space_group": "C2", "property": "effective masses", "method": {"name": "r²SCAN+rVV10 without spin–orbit coupling or phonons, as the bare bands' conductivity masses, averaged over each edge's carriers at 300 K", "program": "The DFT code and BoltzTraP2 26.3.1"}, "notes": ["A carrier's mass is the harmonic mean over directions.", "The distance to the next band is the least at one k-point, among the states within 0.1 eV of the edge.", "A density-of-states mass is that of one band with both spins which would hold as many carriers.", "The moments are held in their order, which a real crystal may have lost at 300 K. Another order, even of nearly the same energy, can halve or double a heavy mass.", "Values are capped at 50 mₑ. A heavier mass is only rough, and the interpolation's noise can make it far too light.", "Coordinates of k are in the reciprocal axes of the conventional cell.", "The remaining notes are on the crystal's structure and ground state.", "Without a U, the gap in r²SCAN+rVV10 of a compound with moments on an open d shell can be several times too narrow.", "r²SCAN+rVV10 can choose the wrong magnetic order, or give one to a crystal that really has none."], "caution": "Some of these results are doubtful; see the notes after them.", "values": {"electron_mass_mₑ": 16, "electron_masses_by_direction_mₑ": {"along c": 7.0, "normal to the bc plane": 44, "along b": "over 50"}, "electron_density_of_states_mass_mₑ": 6.7, "effective_density_of_conduction_states_at_300_K_per_cm3": 4.3e+20, "conduction_bottom_at": "zone-boundary point k = (1, 0, −0.5)", "distance_to_the_next_conduction_band_of_its_spin_eV": 0.0, "distance_to_the_conduction_bottom_of_the_other_spin_eV": 1.15, "hole_mass_mₑ": 12, "hole_masses_by_direction_mₑ": {"along c": 5.3, "along b": 22, "normal to the bc plane": 43}, "hole_density_of_states_mass_mₑ": 8.7, "effective_density_of_valence_states_at_300_K_per_cm3": 6.4e+20, "valence_top_at": "zone-boundary point k = (0.5, 0.5, −0.5)", "distance_to_the_next_valence_band_of_its_spin_eV": 0.0, "distance_to_the_valence_top_of_the_other_spin_eV": 0.33}, "structure": {"cell": {"a": 17.412, "b": 11.737, "c": 6.879, "beta": 112.81}, "sites": [["Cs", "2a", 0, 0, 0], ["Cs", "2b", 0, 0.4771, 0.5], ["Cd", "4c", 0.2469, 0.8202, 0.7284], ["Ru", "4c", 0.2488, 0.1556, 0.7635], ["Br", "4c", 0.154, 0.292, 0.8465], ["Br", "4c", 0.1557, 0.1673, 0.38], ["Br", "4c", 0.1574, 0.6612, 0.8495], ["Br", "4c", 0.1581, 0.5074, 0.2941], ["Br", "4c", 0.1591, 0.9971, 0.8036], ["Br", "4c", 0.1617, 0.8084, 0.2992]], "relaxed_in": "r²SCAN+rVV10", "starting_structure": "a calculated one from the Alexandria database"}, "ground_state": {"method": "r²SCAN+rVV10", "program": "dft", "energy_above_hull_meV_per_atom": 70, "magnetic_order": "ferromagnetic", "kind_of_order_is_decided_in_this_method": false}, "notes_on_the_results": {"notes": ["The conduction band comes within 0.02 eV of its bottom at the zone-boundary point k = (0.5, 0.5, −0.5) too.", "Electrons, whose edge lies at the zone-boundary point k = (1, 0, −0.5): 7.03 mₑ along c, 43.6 normal to the bc plane and 57 along b, with a harmonic mean of 16.4. Their band comes within 0.02 eV of that edge at the zone-boundary point k = (0.5, 0.5, −0.5), where the gap counts as direct. Their density-of-states mass, that of one band with both spins which would hold as many carriers as all their valleys do, is 6.68 mₑ. At the edge's own wavevector, the next band of its spin lies 0.04 eV higher. Among the states within 0.1 eV of the edge, that vertical distance falls to zero. The other spin's edge lies about 1.15 eV higher.", "HSE06 puts the valence top at zone-boundary point k = (0, 0, 0.5), so the holes' masses may differ from these.", "The gap of these bands, 0.59 eV, is well under HSE06's, 1.97, so their edges may be other states than the real ones, or have other shapes.", "The remaining notes are on the crystal's structure and ground state.", "The crystal's relaxation began in space group P312 with 9 atoms in the primitive cell, and didn't keep that symmetry.", "The ground state leaves out spin–orbit coupling, which is strong on Ru, and can change or remove the moments, and with them the order and any gap."], "on_the_method": {"known_error": "We have no test on magnets or on bands as narrow as its electrons' and holes', whose masses depend strongly on the functional, and whose real carriers often hop as small polarons."}}, "run_times": {"this_property": ["r²SCAN+rVV10 single point with band energies, 5 runs (18 atoms, 72 k-points, spin-polarised): from 94 s (bands at 52 k-points) to 5.9 min (bands at 320 k-points) on 16 vCPUs (Intel Xeon), summing to 17 min.", "BoltzTraP2, band interpolation and Boltzmann transport (18 atoms, 10 bands, 252 irreducible k-points): 4 s on 4 vCPUs (AMD EPYC).", "Together these used 4.4 vCPU-hours."]}}